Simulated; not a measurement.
{"step": "NH* → H* + N*", "covered_by": "NH*, 16 in the cell, or 14.4 a nm²", "face": "Mo(321)", "about": "Part of a network of reactions for the thermal atomic layer deposition of Mo on itself. The slab was cut from the crystal at rev-vdW-DF2's lattice (a = 3.149 Å), and is 8.2 Å thick, with its lowest 45% of atoms held. It has narrow (110) terraces, between close-packed steps. In rev-vdW-DF2's tests of this slab with Cl, CO and an adatom, a finer k-mesh than the energies' moved an energy of adsorption by up to 0.02 eV (0.9%), a wider cell (where the site was the same) by 0.010 eV (0.5%), and more held layers by 0.007 eV (0.4%), where the percentages are of those energies' mean size.", "method": "Plane-wave PAW DFT in our DFT code. rev-vdW-DF2 made the structures and vibrations, from starts that learned potentials proposed, and r²SCAN+rVV10, optB88-vdW and RPBE are single points on those structures. optB88-vdW is close kin to rev-vdW-DF2, so their agreement shows little. RPBE has no dispersion, so it binds large fragments too weakly, to the slab and to each other. A star marks what is adsorbed. Energies are electronic, with no zero-point energy unless they say so. PET-MAD ran with D3 dispersion. The slab is Mo66, with its lowest 30 atoms held, in a cell of 1.11 nm² by 25 Å, with a dipole correction. Its k-mesh is 2×2 shifted for structures and 3×3 for energies, which are extrapolated from a Gaussian smearing of 0.2 eV. Each energy had a search for lower electronic states. rev-vdW-DF2's also tested for a magnet, and the other methods have spin only where it found one. In a bond or a structure the slab's atoms are marked (s) and the layer's (l), and z is from the slab's highest atom under the layer alone. Atoms count as bonded within 1.22 times the sum of their covalent radii plus 0.1 Å, and hollows of different stacking aren't told apart. Wavenumbers are with the slab held still, so by the reduced mass the stretch of a bond to one of its atoms is too low, by up to about half where that atom is much the lighter. The layer is held still too, so the stretch of a heavy atom's bond to one of its light atoms can be several times too low. The layer's copies are spectators, and whatever the equation names is added to them. Every structure has that same count, which stay whole on the slab but are arranged anew, and its energy is taken against the layer alone, as its own search arranged it, which needn't be the lowest way. What is added can squeeze the spectators into the rest of a small cell, which can cost more than on a wide face at this coverage. Only a metal atom that is added, bare or in a complex, may bond to spectators, and not if one of its ligands is their like. Any other bond to one counts as another species, and so as another step. Whether such a layer would form, or last at a process's temperature, isn't tested here. Each reactant and product is at its lowest found, in a cell of its own with the whole layer.", "the_layer_alone_in_rev-vdW-DF2": {"copies_by_their_bonds": {"N to 3 Mo": 6, "N to 4 Mo": 6, "N to 2 Mo": 4}}, "search": "The learned potential PET-MAD began 18 scans and 40 guesses with the bonds half made, tried tops in 112 further arrangements of the spectators, and refined the lowest. DFT tried 1 of its lowest paths, and a lower one may exist. Moves between sites, of the spectators too, are taken to be faster than the step.", "known_errors": ["Against 15 barriers of small molecules on Ru, Rh, Ir and NiAl, derived from measurements (three are those of functionals that match molecular beams, one of them RPBE), the mean absolute error was 0.41 eV (46% of the mean size) in rev-vdW-DF2, 0.50 (55%) in r²SCAN+rVV10, 0.35 (39%) in optB88-vdW and 0.16 (18%) in RPBE. On average rev-vdW-DF2 put the 7 from the gas 0.56 eV (77%) too low, the 5 splittings on the surface 0.29 eV (31%) too low and the 3 recombinations 0.28 eV (22%) too high. In rev-vdW-DF2, 29 differences between them of over 0.2 eV (0.87 on average) were 58% off, and 86% had the right sign. So rev-vdW-DF2 missed our pass mark (0.2 eV and 25%, with differences under 50% off and 85% right in sign). RPBE met it. Trends between faces are barely tested. No measured case had a halogen, a precursor or a large ligand, or was on Mo or a silicide.", "That check is of clean faces. Among spectators only two values were checked, water's binding among O on Ru and CO's barrier to burning among O on Rh (with 0.44 of a layer, against the measured 0.5), and the mean absolute error was 0.18 eV (20% of the mean size) in rev-vdW-DF2, 0.33 (37%) in r²SCAN+rVV10, 0.18 (21%) in optB88-vdW and 0.27 (30%) in RPBE. These are too few for a pass.", "A lower arrangement may exist. A fragment that is no step's reactant has seldom had such a start.", "Of 161 random states and tops on covered faces, a search twice as long from another seed found one lower by over 0.1 eV for 29 (18%), by 1.12 eV at most, and only a higher one for 25. It found one for 1 of the 2 that had none.", "In 14 random cases with no spin in the narrower cells, VASP's r²SCAN+rVV10 gave the saddles' heights over their two ends within 0.008 eV of this program's on average (1.0% of their mean size), and 0.04 eV at worst."], "outcome": "The top is a saddle that was converged on DFT's forces, with a negative curvature along its mode. DFT relaxations from its two sides gave the structures before and after it. Those could stop at 0.05 eV/Å, so either may be a shelf and no true minimum.", "top_above_the_reactants_eV": {"covered": {"rev-vdW-DF2": 0.89, "r²SCAN+rVV10": 0.97, "optB88-vdW": 0.93, "RPBE": 0.89, "range": "0.08 eV, 9% of their mean size (0.08 eV without RPBE)"}, "clean": {"rev-vdW-DF2": 0.97, "r²SCAN+rVV10": 1.05, "optB88-vdW": 1.03, "RPBE": 1.04}}, "top_above_the_products_eV": {"covered": {"rev-vdW-DF2": 1.4, "r²SCAN+rVV10": 1.49, "optB88-vdW": 1.45, "RPBE": 1.44, "range": "0.09 eV, 6% of their mean size (0.09 eV without RPBE)"}, "clean": {"rev-vdW-DF2": 1.23, "r²SCAN+rVV10": 1.36, "optB88-vdW": 1.3, "RPBE": 1.32}}, "reaction_energy_eV": {"covered": {"rev-vdW-DF2": -0.51, "r²SCAN+rVV10": -0.52, "optB88-vdW": -0.52, "RPBE": -0.55, "range": "0.04 eV, 8% of their mean size (0.01 eV without RPBE)", "signs": "agree"}, "clean": {"rev-vdW-DF2": -0.26, "r²SCAN+rVV10": -0.31, "optB88-vdW": -0.27, "RPBE": -0.29}}, "rise_of_the_top_from_the_clean_face_eV": {"rev-vdW-DF2": 0.84, "r²SCAN+rVV10": 0.92, "optB88-vdW": 0.81, "RPBE": 0.79, "range": "0.13 eV, 15% of their mean size (0.11 eV without RPBE)", "signs": "agree"}, "rates": {"about": "By transition-state theory, at kT/h over the highest in free energy of the top and the two sides, with no tunnelling, diffusion or count of equivalent paths. Where two fragments meet, a constant is per site, and is to be multiplied by both coverages. The adsorbate's atoms vibrate harmonically on a rigid slab, with imaginary modes and those under 50 cm⁻¹ raised to that, which understates the entropy of what is loosely bound. They leave out the layer's own vibrations and the entropy of its arrangements.", "°C": [200, 300, 400], "forward": {"rev-vdW-DF2_zero_point_change_to_the_top_eV": -0.14, "rev-vdW-DF2_prefactor_over_the_top_at_300_°C_per_s": "6.0e+12", "log10_rate_constant_per_s": {"rev-vdW-DF2": [4.7, 6.1, 7.1], "r²SCAN+rVV10": [3.8, 5.4, 6.5], "optB88-vdW": [4.3, 5.8, 6.9], "RPBE": [4.7, 6.2, 7.2], "range": [0.9, 0.8, 0.7], "range_without_RPBE": [0.9, 0.7, 0.6]}}, "backward": {"rev-vdW-DF2_zero_point_change_to_the_top_eV": -0.05, "rev-vdW-DF2_prefactor_over_the_top_at_300_°C_per_s": "1.1e+13", "log10_rate_constant_per_s": {"rev-vdW-DF2": [-1.4, 1.2, 3.0], "r²SCAN+rVV10": [-2.4, 0.4, 2.3], "optB88-vdW": [-1.9, 0.8, 2.6], "RPBE": [-1.7, 0.9, 2.7], "range": [1.0, 0.8, 0.7], "range_without_RPBE": [1.0, 0.8, 0.7]}}}, "in_rev-vdW-DF2": {"apart": {"NH*": "N to 2 Mo", "H*": "H to 2 Mo", "N*": "N to 4 Mo"}, "along_the_path": {"before": {"eV_against_the_top_on_the_structures_mesh": -0.91, "parting_N1–H2_Å": 1.03, "bonded": "N to 4 Mo"}, "top": {"eV_against_the_top_on_the_structures_mesh": 0.0, "parting_N1–H2_Å": 1.44, "bonded": "N to 4 Mo; H to 1 Mo"}, "after": {"eV_against_the_top_on_the_structures_mesh": -1.44, "parting_N1–H2_Å": 2.85, "bonded": "N to 4 Mo; H to 2 Mo"}}, "at_the_top": {"bonds_to_the_slab_Å": {"N1–Mo(s)": [2.03, 2.06, 2.13, 2.22], "H2–Mo(s)": [1.84]}, "bader_charge_e": -1.18, "bader_charges_e": {"N1": -1.16, "H2": -0.02}, "work_function_eV": {"the_layer_alone": 3.25, "with_it": 3.21}, "wavenumbers_cm-1": "1347i 448 529 576 738 1509", "to_the_nearest_spectators_Å": ["N1–N(l) 2.68", "N1–N(l) 2.77", "N1–N(l) 2.91"], "structure_Å": "N1 0.00 0.00 -0.37; H2 0.00 -0.97 0.69; Mo(s) 0.74 -1.11 -1.91; Mo(s) -1.27 0.73 -1.83; Mo(s) 1.54 1.36 -0.94; Mo(s) -1.53 -1.58 -0.12; N(l) 1.96 -1.82 -0.39; N(l) -1.95 1.97 -0.35; N(l) 0.90 2.63 0.50"}}, "run_times": ["a search for a fragment's layers with the learned potential PET-MAD (114 atoms): 2,376 s on 16 vCPUs (AMD EPYC).", "anneals by molecular dynamics, and relaxations with a learned potential, and not DFT (98 atoms): 132 s on one shared H100.", "relaxations with a learned potential, and not DFT (98 atoms): 1 s on one shared H100.", "rev-vdW-DF2 relaxation of a slab in our DFT code, 5 runs (98 atoms): 68 to 134 s each on 16 vCPUs (AMD EPYC).", "rev-vdW-DF2 single point on a slab in our DFT code, with a search for lower electronic states, 3 runs (98 to 100 atoms): 36 to 1,026 s each on 16 vCPUs (AMD EPYC, Intel Xeon).", "a search for a fragment's poses with the learned potential PET-MAD (68 atoms): 96 s on 16 vCPUs (AMD EPYC).", "a search for a step's saddles with the learned potential PET-MAD, 2 runs (68 to 100 atoms): 480 to 1,342 s each on 16 vCPUs (AMD EPYC).", "a search for a fragment's poses among spectators with the learned potential PET-MAD (100 atoms): 379 s on 16 vCPUs (AMD EPYC).", "rev-vdW-DF2 search for a saddle and its ends in our DFT code, with the learned potential PET-MAD choosing the steps (100 atoms): 960 s on 16 vCPUs (Intel Xeon).", "r²SCAN+rVV10 single point on a slab in our DFT code, with a search for lower electronic states, 2 runs (98 to 100 atoms): 191 to 230 s each on 16 vCPUs (AMD EPYC).", "optB88-vdW single point on a slab in our DFT code, with a search for lower electronic states, 2 runs (98 to 100 atoms): 47 to 75 s each on 16 vCPUs (AMD EPYC).", "RPBE single point on a slab in our DFT code, with a search for lower electronic states, 2 runs (98 to 100 atoms): 49 to 75 s each on 16 vCPUs (AMD EPYC).", "rev-vdW-DF2 force constants of an adsorbate by finite differences in our DFT code (100 atoms): 368 s on 16 vCPUs (Intel Xeon)."]}